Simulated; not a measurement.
{"formula": "Ni2PdPt6", "space_group": "C2/m", "property": "orbital make-up of the electronic states", "method": {"name": "r²SCAN, with Löwdin's projections of the states", "program": "our DFT code", "known_error": "In our tests on 61 crystals, our DFT code and VASP agreed within 0.05 eV on a centre and 1 point on a share nine times in ten, but another choice of orbitals often changes a share by 10 to 60% of itself, and typically moves a centre by 0.1 eV, or by 0.3 for an early metal's d and 0.7 for a metal's p."}, "notes": ["Our DFT code projects the states on free atoms' orbitals, made orthogonal by Löwdin's method, and our own script averages over energy, so counts and shares are approximate.", "A shell's centre is the mean energy of the middle 80% of its filled states, over all its element's atoms, and its marks are the means around their 10% and 90% points. Its count includes its share of the bonds, so a formally empty shell has one too.", "Energies are from the Fermi level, and states are counted down to −12 eV. A shell may have gaps between its marks, so its centre is a mean and needn't be a level. Weight in a distant band can pull a mark far out, and the centre too.", "Densities of states are of both spins, and are converged to about 5%, except beside narrow peaks and in dips. Those at the Fermi level are averaged over about 0.1 eV, so beside a steep edge they take in its tail.", "The rest of the states lies in shells that aren't named, such as most elements' outer s, or in no orbital, as between the atoms. Most metals' empty p shells aren't projected on, so their neighbours' counts and shares take in part of that weight.", "These states are calculated without spin–orbit coupling, which would split Pt 5d.", "The remaining notes are on the crystal's structure and ground state.", "r²SCAN can give a metal moments that are too large, or that the real one lacks, and can choose the wrong order."], "values": {"filled_shells": {"Ni 3d": {"electrons_per_atom": 8.6, "centre_eV": -2.65, "lower_mark_eV": -4.7, "upper_mark_eV": -1.0}, "Pd 4d": {"electrons_per_atom": 9.3, "centre_eV": -3.0, "lower_mark_eV": -5.5, "upper_mark_eV": -0.8}, "Pt 5d": {"electrons_per_atom": 9.0, "centre_eV": -3.51, "lower_mark_eV": -6.1, "upper_mark_eV": -0.9}}, "states_at_the_fermi_level_per_eV_per_atom": 0.77, "mean_states_per_eV_per_atom_in_ranges_from_the_fermi_level": {"−1.5 to 0 eV": 1.23, "−0.3 to 0 eV": 0.71, "0 to 0.3 eV": 0.85, "0 to 1.5 eV": 0.6}, "shares_at_the_fermi_level_percent": {"Pt 5d": 69, "Pd 4d": 13, "Ni 3d": 9, "the rest": 9}, "states_at_the_fermi_level_per_eV_per_atom_of_its_element": {"Ni 3d": 0.31, "Pd 4d": 0.93, "Pt 5d": 0.79}}, "structure": {"cell": {"a": 14.162, "b": 2.747, "c": 8.197, "beta": 125.06}, "sites": [["Ni", "4i", 0.3352, 0, 0.6669], ["Pd", "2a", 0, 0, 0], ["Pt", "4i", 0.0053, 0, 0.3348], ["Pt", "4i", 0.3234, 0, 0.3407], ["Pt", "4i", 0.3347, 0, 0.9983]], "relaxed_in": "r²SCAN", "starting_structure": "a calculated one from the Alexandria database"}, "ground_state": {"method": "r²SCAN", "program": "our DFT code", "energy_above_hull_meV_per_atom": 5, "magnetic_order": "antiferromagnetic"}, "notes_on_the_results": {"notes": ["Within 1.5 eV of the Fermi level the density of states, per eV and atom and averaged over about 0.1 eV, is highest (1.72) at the lower end of that range. Within 1.5 eV of the Fermi level it is lowest (0.28) at the upper end of that range."]}, "run_times": {"this_property": ["Our DFT code, r²SCAN single point with density of states (18 atoms, 13×13×13 k-mesh, 24×24×24 k-mesh for the density of states, spin-polarised): 11 min on 32 vCPUs (AMD EPYC)."]}}